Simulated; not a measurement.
{"step": "Al(Me-amd)Cl* → Al(Me-amd)* + Cl*", "abbreviations": {"Me-amd": "N,N'-dimethylacetamidinate, C4H9N2"}, "face": "Ni₂Al₃(10-11)", "about": "Part of a network of reactions for the thermal atomic layer deposition of Ni2Al3 on itself. The slab was cut from the crystal at rev-vdW-DF2's lattice (a = 4.023, c = 4.895 Å), and is 8.5 Å thick, with its lowest 56% of atoms held and Al outermost. In rev-vdW-DF2 it had the lowest surface energy of 27 endings of 9 low-index faces that aren't polar, each in its smallest cell, at chemical potentials midway between those of the film's equilibria with its two neighbouring solids. In rev-vdW-DF2's tests of this slab with Cl, CO and an adatom, a finer k-mesh than the energies' moved an energy of adsorption by up to 0.01 eV (0.9%), a wider cell (where the site was the same) by 0.01 eV (0.9%), and more held layers by 0.04 eV (2.9%), where the percentages are of those energies' mean size.", "method": "Plane-wave PAW DFT in our DFT code. rev-vdW-DF2 made the structures and vibrations, from starts that learned potentials proposed, and r²SCAN+rVV10, optB88-vdW and RPBE are single points on those structures. optB88-vdW is close kin to rev-vdW-DF2, so their agreement shows little, and RPBE has no dispersion, so it binds large fragments too weakly. A star marks what is adsorbed. Each fragment is alone in its cell on a clean face, where a film that grows is crowded and rough. Energies are electronic, with no zero-point energy unless they say so. The slab is Al60Ni30, with its lowest 50 atoms held, in a cell of 1.21 nm² by 25 Å, with a dipole correction. Its k-mesh is 2×2 shifted for structures and 3×3 for energies, which are extrapolated from a Gaussian smearing of 0.2 eV. Each energy had a search for lower electronic states. rev-vdW-DF2's also tested for a magnet, and the other methods have spin only where it found one. Wavenumbers are with the slab held still, so by the reduced mass the stretch of a bond to one of its atoms is too low, by up to about half where that atom is much the lighter. Reactants and products are each at their lowest found, and apart, from runs that aren't among those timed here. Atoms count as bonded within 1.22 times the sum of their covalent radii plus 0.1 Å, and hollows of different stacking aren't told apart.", "search": "The learned potential PET-MAD began 18 scans and 40 guesses with the bonds half made, and refined the lowest, which it also tried at 24 other places. Another learned potential climbed from 32 copies of the lowest tops. DFT tried 3 of the lowest paths, and a lower one may exist. Moves between sites and conformers are taken to be faster than the step. One calculator jumped between all these structures, which is the likely cause of any warning on its trajectory's energy.", "known_errors": ["Against 15 barriers of small molecules on Ru, Rh, Ir and NiAl, derived from measurements (three are those of functionals that match molecular beams, one of them RPBE), the mean absolute error was 0.41 eV (46% of the mean size) in rev-vdW-DF2, 0.50 (55%) in r²SCAN+rVV10, 0.35 (39%) in optB88-vdW and 0.16 (18%) in RPBE. On average rev-vdW-DF2 put the 7 from the gas 0.56 eV (77%) too low, the 5 splittings on the surface 0.29 eV (31%) too low and the 3 recombinations 0.28 eV (22%) too high. In rev-vdW-DF2, 29 differences between them of over 0.2 eV (0.87 on average) were 58% off, and 86% had the right sign. So rev-vdW-DF2 missed our pass mark (0.2 eV and 25%, with differences under 50% off and 85% right in sign). RPBE met it. Trends between faces are barely tested. No measured case had a halogen, a precursor or a large ligand, or was on Mo or a silicide.", "In all 26 whole reactions that were checked against tabulated enthalpies (of metal halides, carbonyls and RuO₄), all four methods put the way from the gaseous precursor to the film too far uphill, by a mean 1.6 to 1.9 eV a molecule (47% to 57% of the mean size). Their spread doesn't show this error, and how it's shared among the steps is unknown.", "A random 162 steps were searched again on PET-MAD alone, about three times as hard and from another seed. In rev-vdW-DF2 its top was over 0.1 eV lower (about 14% of a typical barrier) in 24, and that much higher in 11. Only 10 of the lower ones were converged saddles that lead to the products, and those were at most 0.5 eV lower.", "As a test of the program alone, VASP made r²SCAN+rVV10 single points on the same structures for 1099 steps of smaller fragments without spin. Its barriers differed from our DFT code's by a mean 0.004 eV (0.6% of their mean size), and by at most 0.03."], "outcome": "The top is a saddle that was converged on DFT's forces, with a negative curvature along its mode. DFT relaxations from its two sides gave the structures before and after it. Those could stop at 0.05 eV/Å, so either may be a shelf and no true minimum.", "top_above_the_reactants_eV": {"rev-vdW-DF2": 0.77, "r²SCAN+rVV10": 0.93, "optB88-vdW": 0.81, "RPBE": 0.83, "range": "0.16 eV, 19% of their mean size (0.16 eV without RPBE)"}, "reaction_energy_eV": {"rev-vdW-DF2": 0.2, "r²SCAN+rVV10": 0.23, "optB88-vdW": 0.26, "RPBE": 0.42, "range": "0.22 eV, 79% of their mean size (0.06 eV without RPBE)", "signs": "agree"}, "rates": {"about": "By transition-state theory, at kT/h over the highest in free energy of the top and the two sides, with no tunnelling, diffusion or count of equivalent paths. Where two fragments meet, a constant is per site, and is to be multiplied by both coverages. The adsorbate's atoms vibrate harmonically on a rigid slab, with imaginary modes and those under 50 cm⁻¹ raised to that, which understates the entropy of what is loosely bound.", "°C": [200, 300, 400], "forward": {"rev-vdW-DF2_zero_point_change_to_the_top_eV": -0.03, "rev-vdW-DF2_prefactor_over_the_top_at_300_°C_per_s": "2.9e+12", "log10_rate_constant_per_s": {"rev-vdW-DF2": [4.5, 5.9, 6.9], "r²SCAN+rVV10": [2.9, 4.6, 5.8], "optB88-vdW": [4.1, 5.6, 6.7], "RPBE": [3.9, 5.4, 6.5], "range": [1.6, 1.3, 1.1], "range_without_RPBE": [1.6, 1.3, 1.1]}}, "backward": {"rev-vdW-DF2_zero_point_change_to_the_top_eV": 0.0, "rev-vdW-DF2_prefactor_over_the_top_at_300_°C_per_s": "5.3e+12", "log10_rate_constant_per_s": {"rev-vdW-DF2": [6.6, 7.7, 8.5], "r²SCAN+rVV10": [5.3, 6.6, 7.5], "optB88-vdW": [6.8, 7.9, 8.6], "RPBE": [8.3, 9.1, 9.7], "range": [3.0, 2.5, 2.2], "range_without_RPBE": [1.5, 1.3, 1.1]}}}, "in_rev-vdW-DF2": {"apart": {"Al(Me-amd)Cl*": "Al to 3 Al; N to 1 Al (×2); C to 1 Al", "Al(Me-amd)*": "Al to 4 Al; N to 1 Al; C to 1 Al; N to 2 Al", "Cl*": "Cl to 2 Al"}, "along_the_path": {"before": {"eV_against_the_top_on_the_structures_mesh": -0.76, "parting_Al1–Cl17_Å": 2.15, "bonded": "Al to 3 Al; N to 1 Al (×2); C to 1 Al"}, "top": {"eV_against_the_top_on_the_structures_mesh": 0.0, "parting_Al1–Cl17_Å": 2.52, "bonded": "Al to 3 Al; N to 1 Al (×2); C to 1 Al; Cl to 1 Al"}, "after": {"eV_against_the_top_on_the_structures_mesh": -0.39, "parting_Al1–Cl17_Å": 4.08, "bonded": "Al to 3 Al; N to 1 Al (×2); C to 1 Al; Cl to 1 Al"}}, "at_the_top": {"bonds_to_the_slab_Å": {"Al1–Al(s)": [2.44, 2.89, 3.08], "N6–Al(s)": [2.06], "C7–Al(s)": [2.09], "N12–Al(s)": [2.03], "Cl17–Al(s)": [2.55]}, "own_bonds_Å": {"Al1–N6": 2.01, "C2–N6": 1.48, "Al1–C7": 2.54, "N6–C7": 1.53, "C7–C8": 1.52, "Al1–N12": 1.94, "C7–N12": 1.54, "N12–C13": 1.47, "Al1–Cl17": 2.52}, "bader_charge_e": -2.11, "bader_charges_e": {"Al1": 1.12, "C2": 0.31, "N6": -1.45, "C7": -0.06, "C8": 0.02, "N12": -1.49, "C13": 0.31, "Cl17": -0.87}, "work_function_eV": {"clean": 3.87, "with_it": 3.47}, "largest_move_of_a_slab_atom_Å": 0.31, "wavenumbers_cm-1": "91i 71 85 105 114 146 165 196 215 241 249 264 298 320 346 354 365 375 405 500 544 632 702 727 999 1030 1057 1064 1070 1098 1103 1130 1169 1351 1391 1397 1419 1422 1439 1442 1458 1458 2892 2893 2900 2964 2967 2985 2993 2996 3010", "structure_Å": "Al1 0.00 0.00 2.04; C2 1.11 -2.76 3.06; H3 0.77 -2.64 4.10; H4 2.16 -2.42 3.00; H5 1.10 -3.84 2.82; N6 0.32 -1.99 2.09; C7 -1.19 -2.25 2.05; C8 -1.69 -3.05 3.24; H9 -1.47 -2.59 4.22; H10 -1.25 -4.06 3.22; H11 -2.78 -3.19 3.17; N12 -1.76 -0.81 2.03; C13 -2.89 -0.50 2.93; H14 -2.66 -0.70 3.99; H15 -3.13 0.56 2.83; H16 -3.79 -1.08 2.65; Cl17 -0.19 2.43 2.67; Al(s) 0.52 0.41 -0.30; Al(s) -2.13 -0.24 0.12; Al(s) 1.11 -2.20 0.20; Al(s) -1.62 -3.08 0.18; Al(s) -0.25 2.97 0.18"}}, "run_times": ["a search for a fragment's poses with the learned potential PET-MAD (107 atoms): 1,090 s on 16 vCPUs (Intel Xeon).", "a search for a step's saddles with the learned potential PET-MAD (107 atoms): 1,339 s on 16 vCPUs (AMD EPYC).", "rev-vdW-DF2 search for a saddle and its ends in our DFT code, with the learned potential PET-MAD choosing the steps (107 atoms): 696 s on 16 vCPUs (AMD EPYC).", "rev-vdW-DF2 relaxation of a slab in our DFT code (90 atoms): 31 s on 16 vCPUs (AMD EPYC).", "rev-vdW-DF2 single point on a slab in our DFT code, with a search for lower electronic states, 3 runs (90 to 107 atoms): 43 to 855 s each on 16 vCPUs (Intel Xeon).", "r²SCAN+rVV10 single point on a slab in our DFT code, with a search for lower electronic states, 2 runs (90 to 107 atoms): 135 to 406 s each on 16 vCPUs (AMD EPYC, Intel Xeon).", "optB88-vdW single point on a slab in our DFT code, with a search for lower electronic states, 2 runs (90 to 107 atoms): 32 to 83 s each on 16 vCPUs (AMD EPYC, Intel Xeon).", "RPBE single point on a slab in our DFT code, with a search for lower electronic states, 2 runs (90 to 107 atoms): 42 to 82 s each on 16 vCPUs (AMD EPYC, Intel Xeon).", "searches for saddles and their ends with a learned potential, and not DFT (107 atoms): 19 s on one shared H100.", "rev-vdW-DF2 force constants of an adsorbate by finite differences in our DFT code, 3 runs (107 atoms): 656 to 822 s each on 16 vCPUs (AMD EPYC, Intel Xeon)."]}